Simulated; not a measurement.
{"formula": "K2YPaS4", "space_group": "P2/m", "property": "band gap", "method": {"name": "HSE06, without phonons or spin–orbit coupling", "program": "dft", "known_error": "In our tests HSE06 left no gap in two magnets that are measured to have one of about 1 eV or more."}, "notes": ["The calculation keeps the crystal's symmetry, so it could miss a gap that needs orbitals or charges to order, or atoms to pair.", "The remaining notes are on the crystal's structure and ground state.", "Few compounds of Pa have been made, so a missing competing phase is likelier than usual.", "A partly filled 5f shell has several states in r²SCAN, and a calculation can end in one that is up to 0.1 eV per atom above the lowest, with another gap and another ranking of the magnetic orders.", "r²SCAN puts the filled 5f levels of protactinium too high and the empty ones too low, which can close a gap.", "r²SCAN+rVV10 can give a metal moments that are too large, or that the real one lacks, and can choose the wrong order."], "caution": "The crystal's structure or ground state is in some doubt; see the notes after the results.", "values": {"band_gap_eV": 0.0}, "structure": {"cell": {"a": 7.025, "b": 4, "c": 7.68, "beta": 107.39}, "sites": [["K", "1a", 0, 0, 0], ["K", "1e", 0.5, 0.5, 0], ["Y", "1f", 0, 0.5, 0.5], ["Pa", "1g", 0.5, 0, 0.5], ["S", "2m", 0.2339, 0, 0.7069], ["S", "2n", 0.2597, 0.5, 0.2899]], "relaxed_in": "r²SCAN+rVV10", "starting_structure": "a calculated one from the Alexandria database"}, "ground_state": {"method": "r²SCAN+rVV10", "program": "dft", "energy_above_hull_meV_per_atom": 51, "band_gap_eV": 0.0, "band_gap_with_spin_orbit_eV": 0.0, "magnetic_order": "antiferromagnetic"}, "notes_on_the_results": {"notes": ["The remaining notes are on the crystal's structure and ground state.", "The ground state's moments on protactinium are the spins alone, without the orbital moments that spin–orbit coupling brings. The real moments on protactinium, and their order, may be quite different, or they may vanish."]}, "run_times": {"this_property": ["HSE06 single point with band energies, 2 runs (16 atoms, 40 k-points, bands at 8 k-points, spin-polarised): 9.6 to 17 min each on 32 vCPUs (Intel Xeon).", "PBEsol+U single point, 4 runs (16 atoms, 8 k-points, spin-polarised): 15 s to 2.8 min each on 4 vCPUs (Intel Xeon), summing to 5.1 min.", "PBEsol+U search for the lowest filling of the orbitals (16 atoms, 8 k-points, spin-polarised, light settings): 33 s on 4 vCPUs (Intel Xeon).", "Together these used 14 vCPU-hours."]}}